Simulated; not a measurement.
{"formula": "YNiO3", "space_group": "P6_3cm", "property": "Bader charges", "method": {"name": "r²SCAN+U (U = 2.4 eV on Ni), with Bader's analysis of the density", "program": "our DFT code", "known_error": "In our tests on over 100 crystals, our DFT code's and VASP's mean charges of an element differed by 0.01 e in the median, and by about 0.3 e at most, in perchlorates, where our DFT code's match a calculation with all the electrons."}, "notes": ["Sites are numbered by element in the order of the structure's list, and are given only where an element's atoms differ by 0.05 e or more.", "A Bader charge is not an oxidation state: in a salt it's usually smaller, and in an alloy it also counts how the atoms share the space.", "Our own script averages the atoms' charges, and gives any maximum of the density on a bond between two like atoms of a non-metal or metalloid to those atoms.", "Electrons between the atoms, as in an electride, count as an atom's unless the density has a maximum there.", "The remaining notes are on the crystal's structure and ground state.", "r²SCAN+U can choose the wrong magnetic order, or give one to a crystal that really has none."], "caution": "The crystal's structure or ground state is in some doubt; see the notes after the results.", "structure": {"cell": {"a": 6.099, "c": 11.31}, "sites": [["Y", "2a", 0, 0, 0], ["Y", "4b", "1/3", "2/3", 0.0426], ["Ni", "6c", 0.3348, 0, 0.275], ["O", "2a", 0, 0, 0.296], ["O", "4b", "1/3", "2/3", 0.258], ["O", "6c", 0.3078, 0, 0.113], ["O", "6c", 0.3576, 0, 0.4373]], "relaxed_in": "r²SCAN+U (U = 2.4 eV on Ni)", "starting_structure": "a calculated one from the Alexandria database"}, "values": {"mean_charges_e": {"Y": 2.24, "Ni": 1.44, "O": -1.23}, "charges_of_unlike_sites_e": {"O1": -1.14, "O2": -1.11, "O3": -1.28, "O4": -1.28}, "mean_basin_volumes_Å3": {"Y": 11.8, "Ni": 9.5, "O": 13.1}}, "ground_state": {"method": "r²SCAN+U", "program": "our DFT code", "energy_above_hull_meV_per_atom": 126, "magnetic_order": "antiferromagnetic", "kind_of_order_is_decided_in_this_method": false}, "notes_on_the_results": {"notes": ["The remaining notes are on the crystal's structure and ground state.", "The crystal lies 126 meV per atom above another structure of this formula, one from the Materials Project in space group Pnma.", "The magnetic order is undecided, since the lowest states are too close to rank with confidence.", "The crystal comes out as a metal with its U, which suits insulators: a U favours moments, and an order of charges or orbitals that would open a gap can be missed."]}, "run_times": {"this_property": ["Our DFT code, r²SCAN+U single point with Bader charges (30 atoms, 320 k-points, spin-polarised): 97 s on 16 vCPUs (AMD EPYC)."]}}